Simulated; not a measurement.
{"formula": "MnIrSn", "space_group": "F-43m", "property": "relaxed structure and ground state", "method": {"name": "r²SCAN+rVV10", "program": "dft", "spin_orbit_shift_from": {"band gap": "r²SCAN+rVV10+SOC", "formation energy": "r²SCAN+rVV10+SOC"}, "in_general": "The crystal is relaxed with density functional theory in a plane-wave PAW code, using r²SCAN+rVV10, with spin. That is r²SCAN, a meta-GGA functional, with the nonlocal rVV10 term for dispersion forces. DFT starts from a learned potential's guess (PET-MAD or PET-OMat) where that lies near the starting structure, and from the starting structure too where the guess goes far. A few collinear magnetic orders are tried wherever a moment survives, and the relaxation keeps the starting symmetry unless such an order lowers it. All this is at 0 K, for perfectly ordered crystals, without zero-point energy, spin–orbit coupling or a Hubbard U.", "caveats": ["In our tests, without rVV10, r²SCAN made most magnetic metals' net moments too large, a few by over half. A weak moment can be several times too large, and even a large one may not be real."]}, "notes": ["In our tests, without rVV10, r²SCAN made most magnetic metals' net moments too large, a few by over half. A weak moment can be several times too large, and even a large one may not be real."], "caution": "Some of these results are doubtful; see the notes after them.", "structure": {"cell": {"a": 6.113}, "sites": [["Mn", "4a", 0, 0, 0], ["Ir", "4c", 0.25, 0.25, 0.25], ["Sn", "4b", 0.5, 0.5, 0.5]], "relaxed_in": "r²SCAN+rVV10", "starting_structure": "a calculated one from the Open Quantum Materials Database", "before_relaxation": {"space_group": "F-43m", "cell": {"a": 6.149}, "sites": [["Mn", "4a", 0, 0, 0], ["Ir", "4c", 0.25, 0.25, 0.25], ["Sn", "4b", 0.5, 0.5, 0.5]]}}, "values": {"volume_Å3_per_atom": 19.04, "density_g_per_cm3": 10.64, "formation_energy_eV_per_atom": -0.315, "cohesive_energy_eV_per_atom": 5.16, "band_gap_eV": 0.0, "formation_energy_with_spin_orbit_eV_per_atom": -0.3, "band_gap_with_spin_orbit_eV": 0.0, "magnetic_order": "antiferromagnetic", "net_spin_moment_μB_per_formula_unit": 0.0, "largest_atomic_spin_moment_μB": 3.88}, "notes_on_the_results": {"notes": ["Relaxed MnIrSn: space group F-43m, 3 atoms in the primitive cell, 19.04 Å³ per atom, 10.64 g/cm³", "Neighbours: Mn has 4 Ir at 2.65 Å and 6 Sn at 3.06 Å. Ir has 4 Sn at 2.65 Å and 4 Mn at 2.65 Å. Sn has 4 Ir at 2.65 Å and 6 Mn at 3.06 Å.", "Formation energy: −0.315 eV per atom, from antiferromagnetic δ-Mn (space group Im-3m, lower in r²SCAN+rVV10 than its usual form), fcc Ir (space group Fm-3m) and grey Sn (space group Fd-3m).", "Magnetism: antiferromagnetic, with no net moment. Spins are opposed in half of the Mn–Mn pairs at 4.32 Å and in all at 6.11 Å. The spins form alternating (111) layers, 3.5 Å apart. The moments within atomic spheres, whose radii are about 0.4 of each atom's shortest bond and so grow with it, are Mn ±3.88, Ir ±0.05 μB.", "This is the lowest state found from six collinear starts. On the structure relaxed from parallel spins, rougher runs with fewer k-points give the states these energies in meV per Mn, by the share of Mn–Mn pairs that are opposed: this order (half at 4.33 Å and all at 6.13 Å), −175; 2/3 at 4.33 Å and none at 6.13 Å, −165; 2/3 at 4.33 Å and 1/3 at 6.13 Å, −164; 7/12 at 4.33 Å and half at 6.13 Å, −145; parallel, 0. With each relaxed and with the full k-points, this state lies 180 meV per Mn below parallel spins. The list leaves out further states, from −96 up.", "This order shifts atoms by up to 0.04 Å, which is averaged out in the structure above.", "Band gap (r²SCAN+rVV10): none, so it is a metal. The density of states at the Fermi level, averaged over about 0.1 eV, is 0.42 per eV per atom.", "In r²SCAN+rVV10 it is a metal with spin–orbit coupling and without it. The coupling raises the density of states at the Fermi level by 0.01 per eV per atom, to 0.43.", "Spin moments in μB with the coupling (and without it, on the same k-mesh), started from the ground state's own along c: Mn 3.87 (3.89). Orbital moments aren't counted.", "In r²SCAN+rVV10 the coupling raises the formation energy by 0.015 eV per atom, to −0.300."]}, "run_times": {"this_calculation": ["The learned potential PET-OMat, first guess at the structure, which DFT may not use (3 atoms): 10 s on 4 vCPUs (AMD EPYC).", "r²SCAN+rVV10 single point, 7 runs (spin-polarised): from 3 s (3 atoms, 6×6×6 k-mesh) to 20 s (6 atoms, 256 k-points, light settings) on 4 vCPUs (AMD EPYC), summing to 74 s.", "r²SCAN+rVV10 single point, 3 runs (spin-polarised): from 7 s (6 atoms, 864 k-points) to 20 s (12 atoms, 128 k-points, light settings) on 16 vCPUs, summing to 42 s.", "r²SCAN+rVV10 relaxation (3 atoms, 9×9×9 k-mesh, spin-polarised, 4 steps): 6 s on 4 vCPUs (AMD EPYC).", "r²SCAN+rVV10 relaxation, 2 runs (spin-polarised): 14 s (6 atoms, 392 k-points, 5 steps) and 15 s (3 atoms, 15×15×15 k-mesh, 3 steps) on 16 vCPUs (Intel Xeon).", "r²SCAN+rVV10 single point with band energies (6 atoms, 864 k-points, bands at 213 k-points, spin-polarised): 13 s on 16 vCPUs (AMD EPYC).", "r²SCAN+rVV10 single point with density of states (6 atoms, 196 k-points, 1,568-point k-mesh for the density of states, spin-polarised): 9 s on 16 vCPUs (AMD EPYC).", "r²SCAN+rVV10+SOC single point with density of states (6 atoms, 196 k-points, 1,568-point k-mesh for the density of states): 2.4 min on 16 vCPUs (Intel Xeon).", "Together these used 69 vCPU-minutes."]}}